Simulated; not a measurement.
{"material": "amorphous SiO₂/largely crystalline HfO₂ with an oxide layer of 75% Sc and 25% Bi", "family": "dipole layers between amorphous silica and largely crystalline hafnia", "design": {"dopant": "Bi", "codopant": "Sc", "share": 75}, "added_cations_1e14_per_cm2": {"Bi": 1.81, "Sc": 5.44}, "method": "Learned potentials made this structure. NEP89 quenched the two films, and PET-MAD relaxed them, and then, with every mass set to 25 u, melted the middle of the stack at 5000 K, held it at 3200 K for 4.5 ps, cooled it to 1400 K in 9 ps and then to 100 K, and relaxed it. r²SCAN at 500 eV (PAW, Γ point, dipole correction) then relaxed it for up to 12 steps, towards 0.12 eV/Å. Atoms tagged 0 stayed where the potentials put them, and those tagged 2 moved as one body. The undoped stacks' and crystalline oxides' values were calculated beforehand in the DFT code, with the same PAW files. A threshold shift is the vacuum step of a blank, which is the same stack with a layer of HfO₂, less this stack's.", "check_against_measurements": "This method missed its check: for six elements, differences between mean shifts were 0.32 V off, where 0.25 was allowed and predicting no change gives 0.44. That supports a large change's direction, and not its size. The other quantities are unchecked. No measured shift was compared for Bi. Measured with Sc alone, in other stacks: −0.05 V for a whole film of its oxide, with fixed charge taken out (Adachi et al., ECS Transactions 11(4), 157, 2007).", "limits": "There is no silicon channel, gate metal or fixed charge, and the layer was put at the interface by hand. The potentials have no explicit long-range electrostatics. PET-MAD's energies favour large dipoles more than r²SCAN's do, so it probably exaggerates differences between layers. The slab's free faces can set its gap. The melt's height is fixed by an assumed volume for each oxide, which the added thickness mostly repeats.", "note": "This is one small glass. Its step scatters from glass to glass by 0.6 to 1.2 V, depending on the layer, so only the mean of many is a prediction. A state's shares are as the DFT code divides it among the atoms, and another division would give other shares.", "zero_of_the_shifts": "The blank only adds HfO₂ to HfO₂, which should shift nothing, yet its vacuum step lies 0.26 ± 0.05 V from that of the stack with no layer, for an unknown cause. So the zero of these shifts is unsure by about that much, and those from the blank were mostly more negative than the measured ones.", "threshold_shift_of_all_cells_V": {"mean": -0.292, "standard_error": 0.066, "cells": 126, "mean_from_the_stack_with_no_layer": -0.022}, "r2SCAN": {"vacuum_step_hafnia_less_silica_eV": -0.657, "slab_gap_eV": 4.048, "highest_filled_state_shares": {"Si": 0.01, "O": 0.94, "Hf": 0.03, "Sc": 0.02, "Bi": 0.0}, "lowest_empty_state_shares": {"Si": 0.0, "O": 0.4, "Hf": 0.59, "Sc": 0.01, "Bi": 0.0}, "threshold_shift_V": -0.761, "largest_force_left_eV_per_angstrom": 0.072, "dopants": {"Bi": {"effective_coordination_number": 4.15, "oxygen_bond_angstrom": 2.215, "share_of_its_oxygens_on_Si": 0.67, "share_of_its_oxygens_on_Hf": 0.56}, "Sc": {"effective_coordination_number": 5.16, "oxygen_bond_angstrom": 2.098, "share_of_its_oxygens_on_Si": 0.38, "share_of_its_oxygens_on_Hf": 0.76}}, "Si_O_Si_bridges": 40, "oxygens_on_one_Si": 16, "O_O_bonds": 0}, "structure_from_the_learned_potentials": {"cell_angstrom": [10.5, 10.5, 29.0], "elements": "Si O O Si Si Si Si O O Si Si O Si O O O O O O Si O O Si O O O O Si O Si O Si O O O O O O Si O O O Si O Si O Si Si O Si O Si Si O O Si O O O O O O O Si O Si O O O O O O O O O Hf Hf Hf O O O Hf O Hf O Hf O Hf Hf Hf O O O Hf O O Hf Hf O O Hf Hf O O O Hf O O Hf O O Hf O O O O O Hf Hf O O Hf O O Hf O O Hf Hf O O O O O O O O O O O Hf O O O O O O Sc Sc O O O Sc O O O Sc O Bi Sc O O Bi Sc", "tags": "00011000001101010111011001100101111101110100111110001101111001001010101012121222221222212211211211212121112211121121212211221222211121121121112211111111111111111111", "positions_angstrom": [[0.76, 0.581, 5.943], [4.452, 4.374, 8.108], [8.65, 3.185, 6.832], [4.177, 3.42, 12.146], [8.734, 5.409, 10.036], [4.683, 7.5, 6.642], [5.706, 1.906, 6.035], [0.191, 9.733, 6.649], [2.17, 0.05, 5.29], [8.631, 1.666, 6.242], [5.303, 9.259, 10.794], [4.586, 7.792, 10.471], [9.533, 9.768, 7.792], [8.36, 4.804, 15.699], [4.379, 6.017, 6.029], [9.96, 6.329, 10.606], [1.183, 1.844, 6.868], [1.683, 0.258, 10.977], [8.056, 4.502, 11.194], [0.865, 2.021, 14.785], [5.341, 3.475, 5.77], [6.625, 9.2, 11.701], [7.037, 4.07, 12.412], [3.704, 10.429, 7.545], [3.813, 7.754, 7.998], [4.138, 10.053, 11.6], [0.393, 6.63, 13.108], [9.352, 4.511, 7.435], [2.787, 3.875, 6.132], [3.817, 6.598, 16.42], [4.206, 8.718, 5.652], [9.813, 4.348, 16.153], [10.352, 9.895, 9.198], [10.275, 3.134, 15.217], [0.725, 1.672, 13.22], [7.322, 8.853, 16.678], [7.197, 1.58, 5.492], [5.607, 10.038, 9.384], [3.219, 4.381, 9.247], [7.539, 3.027, 13.54], [8.646, 0.603, 7.485], [3.526, 4.035, 10.779], [1.56, 3.396, 7.079], [2.054, 3.38, 8.624], [3.318, 7.442, 9.469], [3.44, 1.959, 12.259], [10.034, 7.255, 11.921], [3.233, 0.821, 11.151], [2.08, 8.438, 9.763], [7.62, 7.162, 7.791], [9.89, 1.242, 5.249], [4.726, 0.668, 8.575], [7.593, 8.726, 12.972], [6.645, 5.451, 13.174], [8.622, 8.436, 7.788], [0.968, 9.461, 10.268], [7.607, 6.482, 9.341], [3.808, 1.363, 9.718], [4.038, 4.237, 13.542], [9.582, 4.357, 9.032], [0.354, 4.46, 6.8], [0.139, 8.786, 11.513], [4.675, 0.869, 5.315], [4.265, 4.461, 6.484], [2.338, 2.224, 15.412], [3.661, 10.243, 5.92], [2.758, 5.941, 9.45], [8.454, 5.859, 7.206], [8.516, 7.584, 12.293], [5.608, 1.663, 7.652], [5.748, 3.347, 11.72], [6.298, 7.531, 6.904], [10.082, 4.977, 20.049], [6.48, 1.553, 23.748], [1.282, 9.047, 13.99], [5.042, 1.552, 22.223], [7.211, 2.856, 15.487], [10.298, 5.047, 22.218], [6.155, 10.301, 21.936], [8.925, 5.046, 23.687], [3.629, 6.807, 21.743], [10.292, 1.552, 22.22], [5.176, 6.658, 15.478], [5.04, 8.553, 22.228], [3.627, 10.305, 21.74], [7.628, 10.3, 23.32], [8.887, 3.292, 21.735], [3.426, 6.885, 19.642], [7.63, 6.8, 23.321], [7.631, 3.297, 23.318], [1.882, 10.315, 18.06], [9.723, 3.836, 17.743], [3.669, 8.557, 23.7], [0.622, 7.243, 15.013], [4.545, 10.2, 17.941], [8.881, 6.802, 21.736], [3.405, 10.301, 19.622], [8.573, 10.161, 19.682], [1.228, 8.552, 23.748], [1.648, 3.259, 18.255], [2.378, 6.802, 23.325], [8.732, 3.439, 19.566], [6.164, 3.3, 21.927], [9.714, 10.144, 18.017], [2.238, 8.595, 19.94], [3.23, 3.234, 19.649], [0.914, 3.3, 21.928], [6.486, 5.048, 23.748], [0.737, 8.522, 18.516], [5.955, 4.336, 16.301], [4.773, 8.552, 20.081], [2.38, 3.3, 23.322], [2.297, 5.111, 19.881], [7.14, 2.984, 18.38], [0.907, 6.802, 21.934], [9.993, 8.592, 20.138], [0.905, 10.303, 21.934], [8.498, 6.739, 19.582], [2.376, 10.303, 23.324], [8.921, 8.552, 23.691], [4.42, 3.184, 18.038], [8.938, 9.856, 16.071], [3.671, 1.552, 23.697], [3.636, 3.298, 21.739], [6.044, 4.735, 18.311], [6.156, 6.803, 21.937], [1.234, 5.049, 23.748], [10.292, 8.552, 22.22], [5.047, 5.049, 22.224], [4.495, 7.126, 17.843], [7.492, 4.987, 19.89], [7.483, 8.431, 19.738], [8.877, 10.302, 21.734], [4.796, 5.108, 19.946], [4.706, 1.528, 20.041], [6.481, 8.551, 23.751], [9.186, 7.694, 15.266], [8.597, 9.858, 13.644], [1.228, 1.555, 23.749], [9.71, 1.591, 19.914], [0.9, 5.195, 18.4], [2.139, 1.472, 19.953], [3.674, 5.051, 23.693], [8.921, 1.547, 23.693], [8.163, 1.183, 16.043], [6.968, 0.207, 18.779], [7.118, 6.478, 17.899], [0.089, 10.34, 13.163], [0.791, 1.469, 18.495], [2.751, 7.512, 15.579], [1.964, 6.914, 18.15], [0.611, 8.744, 16.45], [7.392, 6.899, 15.836], [9.955, 6.838, 18.25], [3.253, 5.109, 16.558], [5.475, 1.895, 15.899], [5.63, 1.45, 17.992], [6.604, 8.024, 14.025], [2.329, 9.901, 15.759], [4.027, 3.399, 15.851], [0.323, 0.568, 15.434], [0.485, 5.473, 16.176], [4.939, 6.556, 13.409], [6.026, 8.764, 18.317]]}, "structure_after_r2SCAN": {"cell_angstrom": [10.5, 10.5, 29.0], "elements": "Si O O Si Si Si Si O O Si Si O Si O O O O O O Si O O Si O O O O Si O Si O Si O O O O O O Si O O O Si O Si O Si Si O Si O Si Si O O Si O O O O O O O Si O Si O O O O O O O O O Hf Hf Hf O O O Hf O Hf O Hf O Hf Hf Hf O O O Hf O O Hf Hf O O Hf Hf O O O Hf O O Hf O O Hf O O O O O Hf Hf O O Hf O O Hf O O Hf Hf O O O O O O O O O O O Hf O O O O O O Sc Sc O O O Sc O O O Sc O Bi Sc O O Bi Sc", "tags": "00011000001101010111011001100101111101110100111110001101111001001010101012121222221222212211211211212121112211121121212211221222211121121121112211111111111111111111", "positions_angstrom": [[0.76, 0.581, 5.943], [4.452, 4.374, 8.108], [8.65, 3.185, 6.832], [4.116, 3.415, 12.113], [8.705, 5.404, 10.023], [4.683, 7.5, 6.642], [5.706, 1.906, 6.035], [0.191, 9.733, 6.649], [2.17, 0.05, 5.29], [8.631, 1.666, 6.242], [5.27, 9.252, 10.741], [4.558, 7.777, 10.457], [9.533, 9.768, 7.792], [8.078, 4.962, 15.574], [4.379, 6.017, 6.029], [9.911, 6.357, 10.566], [1.183, 1.844, 6.868], [1.667, 0.276, 10.935], [8.007, 4.498, 11.164], [0.614, 2.178, 14.643], [5.341, 3.475, 5.77], [6.617, 9.232, 11.585], [6.941, 4.11, 12.356], [3.704, 10.429, 7.545], [3.813, 7.754, 7.998], [4.107, 10.042, 11.548], [0.327, 6.68, 13.053], [9.352, 4.511, 7.435], [2.787, 3.875, 6.132], [3.543, 6.757, 16.264], [4.206, 8.718, 5.652], [9.528, 4.483, 16.008], [10.356, 9.935, 9.174], [10.029, 3.303, 15.056], [0.502, 1.812, 13.079], [7.066, 8.974, 16.552], [7.197, 1.58, 5.492], [5.589, 10.013, 9.332], [3.204, 4.389, 9.233], [7.397, 3.11, 13.53], [8.646, 0.603, 7.485], [3.469, 4.044, 10.763], [1.56, 3.396, 7.079], [2.054, 3.38, 8.624], [3.289, 7.44, 9.454], [3.398, 1.949, 12.246], [9.968, 7.3, 11.87], [3.212, 0.824, 11.124], [2.055, 8.438, 9.749], [7.62, 7.162, 7.791], [9.89, 1.242, 5.249], [4.726, 0.668, 8.575], [7.498, 8.747, 12.897], [6.498, 5.523, 13.021], [8.622, 8.436, 7.788], [0.952, 9.474, 10.251], [7.573, 6.474, 9.323], [3.816, 1.378, 9.708], [3.936, 4.264, 13.48], [9.582, 4.357, 9.032], [0.354, 4.46, 6.8], [0.059, 8.821, 11.447], [4.675, 0.869, 5.315], [4.265, 4.461, 6.484], [2.084, 2.378, 15.264], [3.661, 10.243, 5.92], [2.726, 5.944, 9.416], [8.454, 5.859, 7.206], [8.453, 7.617, 12.255], [5.608, 1.663, 7.652], [5.677, 3.337, 11.665], [6.298, 7.531, 6.904], [9.686, 5.112, 19.896], [6.069, 1.695, 23.594], [1.015, 9.194, 13.901], [4.631, 1.694, 22.069], [6.947, 2.978, 15.458], [9.886, 5.189, 22.064], [5.743, 10.443, 21.782], [8.514, 5.188, 23.533], [3.217, 6.949, 21.589], [9.881, 1.693, 22.066], [4.914, 6.842, 15.346], [4.628, 8.695, 22.074], [3.215, 10.447, 21.586], [7.216, 10.442, 23.166], [8.475, 3.434, 21.581], [3.063, 7.02, 19.493], [7.219, 6.941, 23.167], [7.219, 3.438, 23.164], [1.543, 10.46, 17.919], [9.383, 3.956, 17.588], [3.258, 8.699, 23.546], [0.384, 7.374, 14.943], [4.184, 10.336, 17.782], [8.469, 6.944, 21.582], [3.035, 10.435, 19.472], [8.214, 10.297, 19.53], [0.817, 8.694, 23.594], [1.299, 3.4, 18.102], [1.966, 6.944, 23.171], [8.36, 3.572, 19.408], [5.752, 3.442, 21.773], [9.397, 10.302, 17.895], [1.86, 8.74, 19.802], [2.857, 3.373, 19.492], [0.502, 3.441, 21.774], [6.074, 5.19, 23.594], [0.379, 8.658, 18.391], [5.649, 4.503, 16.152], [4.395, 8.701, 19.923], [1.968, 3.441, 23.168], [1.92, 5.244, 19.748], [6.807, 3.121, 18.156], [0.495, 6.943, 21.78], [9.609, 8.729, 19.989], [0.493, 10.444, 21.78], [8.121, 6.869, 19.428], [1.964, 10.445, 23.17], [8.51, 8.693, 23.537], [4.076, 3.353, 17.891], [8.682, 9.98, 15.928], [3.259, 1.694, 23.543], [3.224, 3.44, 21.585], [5.682, 4.881, 18.164], [5.744, 6.944, 21.783], [0.822, 5.191, 23.594], [9.88, 8.694, 22.066], [4.635, 5.191, 22.07], [4.168, 7.25, 17.711], [7.108, 5.099, 19.735], [7.114, 8.568, 19.583], [8.465, 10.444, 21.58], [4.416, 5.263, 19.796], [4.326, 1.674, 19.878], [6.07, 8.693, 23.597], [8.936, 7.794, 15.115], [8.415, 9.939, 13.563], [0.817, 1.697, 23.595], [9.332, 1.735, 19.773], [0.535, 5.332, 18.282], [1.76, 1.611, 19.81], [3.263, 5.192, 23.539], [8.509, 1.688, 23.539], [7.916, 1.298, 15.934], [6.605, 0.348, 18.641], [6.778, 6.613, 17.769], [-0.128, 10.477, 13.037], [0.422, 1.607, 18.357], [2.474, 7.723, 15.501], [1.607, 7.043, 18.018], [0.293, 8.913, 16.329], [7.15, 7.031, 15.733], [9.592, 6.986, 18.106], [2.961, 5.278, 16.332], [5.204, 2.035, 15.79], [5.264, 1.593, 17.875], [6.428, 8.063, 13.88], [2.047, 10.077, 15.68], [3.767, 3.558, 15.684], [0.062, 0.741, 15.31], [0.188, 5.613, 16.079], [4.788, 6.604, 13.274], [5.686, 8.914, 18.167]]}, "run_times": ["melt and quench of 2 cells with the learned potential PET-MAD, 64 runs (164 atoms): 3,296 to 5,388 s each on 4 vCPUs (AMD EPYC).", "r²SCAN relaxation, 126 runs (164 atoms): 92 to 1,962 s each on 16 vCPUs (AMD EPYC, Intel Xeon).", "HSE06 single point, 4 runs (164 atoms): 405 to 858 s each on 16 vCPUs (AMD EPYC, Intel Xeon)."]}